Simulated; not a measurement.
{"formula": "ScPdZn2", "space_group": "Cmcm", "property": "optical response and colour of a metal", "method": {"name": "r²SCAN", "program": "dft", "known_error": "In our tests on 21 metals, its reflectance near 633 nm missed the measured one by 4 percentage points in the median, but by 19 to 28 in copper, TiN and AuAl₂, and in an earlier test by 38 in VN."}, "notes": ["The spectrum is that of independent particles, without local fields or spin–orbit coupling. The free electrons' damping isn't calculated, but taken as 0.1 eV. The transitions between bands are smeared by 0.1 eV, and their lifetimes, which would smooth peaks and dips, are left out.", "A reflectance is a flat surface's at normal incidence, and the colour is that of its mirror reflection in daylight. They and ε are means over polarisations. The film is free-standing and has that mean ε, and the sunlight is AM1.5G. The sphere is far smaller than the wavelength, and a value for a range is a mean over photon energy. The dip is the lowest clear local minimum from 390 to 750 nm, and its place is only rough.", "The lowest plasmon is taken as the first energy at which ε₁ rises through zero with an ε₂ under 2, or under 5 if that zero is sharp. The strongest peak of energy loss can lie far higher. Over 8 eV ε₁ often grazes zero, so the plasmon can be many eV wide, and another zero could have counted. Its energy hasn't been tested against measurement."], "structure": {"cell": {"a": 4.213, "b": 9.129, "c": 6.912}, "sites": [["Sc", "4c", 0, 0.0745, 0.25], ["Pd", "4c", 0, 0.7819, 0.25], ["Zn", "8f", 0, 0.3694, 0.0604]], "relaxed_in": "r²SCAN", "starting_structure": "a calculated one from the Alexandria database"}, "values": {"unscreened_plasma_energy_of_free_electrons_eV": 4.58, "least_unscreened_plasma_energy_over_polarisations_eV": 3.27, "polarisation_of_plasmon_and_onset": "along c", "lowest_plasmon_eV": 12.59, "interband_onset_eV": null, "reflectance_percent": {"450 nm": 55, "550 nm": 59, "633 nm": 57, "650 nm": 59}, "permittivity_at_633_nm": {"ε1": -4.7, "ε2": 17}, "dip_in_reflectance": {"wavelength_nm": 610, "reflectance_percent": 56}, "interband_ε2": {"0.5 eV": 75, "0.75 eV": 50, "1 eV": 40, "1.25 eV": 28, "1.5 eV": 20, "2 eV": 17, "3 eV": 8.5, "5 eV": 7.3}, "plasmonic_quality_−ε1/ε2_at_633_nm": 0.28, "colour_CIELAB": {"L*": 81, "a*": -3, "b*": 2, "C*": 4}, "sunlight_absorbed_by_an_opaque_piece_percent": 34, "daylight_through_a_10_nm_film_percent": 25, "width_of_hyperbolic_range_eV": 0.0, "absorption_of_a_small_sphere_in_water_um2_per_um3": {"400 to 700 nm": 21, "700 to 1350 nm": 4.8}, "mean_interband_ε2_from_800_to_2500_nm": 39}, "ground_state": {"method": "r²SCAN", "program": "dft", "energy_above_hull_meV_per_atom": 34, "magnetic_order": "none"}, "notes_on_the_results": {"notes": ["The free electrons' plasma energy is 4.58 eV (4.9 along a, 3.3 along b and 5.3 along c). The plasmon is given for light polarised along c, where the crystal conducts best. That polarisation's ε₁ first rises through zero at 3.46 eV, but with an ε₂ of 7.8 that is too damped to count as a plasmon. The lowest zero that is sharp, or has little loss, is the plasmon at 12.59 eV.", "Up to 8 eV, the mean ε₂ of the transitions between bands has a local peak of 9.5 at 4.3 eV. For light polarised along c, the ε₂ of the transitions between bands is already over 1 at 0.3 eV, the lowest energy that is looked at, so no onset is given. A clear window, in which it stays under 1 just above the plasmon, is looked for only where the plasmon lies under 5 eV.", "At 633 nm, by axis, ε is −8.7 + 13i along a, −3.4 + 27i along b and −2.0 + 9.8i along c. Depending on the polarisation, it reflects 63% along a, 61% along b and 47% along c, a contrast of 17 points by the unrounded values.", "The absorption of a small sphere of it in water has no strong, clear peak between 0.5 and 5 eV, but rises to 71 μm² per μm³ by 5 eV. The sphere's plasmon needs ε₁ near −3.5 and a small ε₂.", "From 3.47 eV to 4.19 eV, ε₁ is negative for one polarisation and positive for another, and that is the widest of several such stretches. But to count as hyperbolic it has to be larger in size than ε₂ in both, and no such range is 0.05 eV wide. Within that stretch it comes nearest at 3.69 eV, where ε is −1.2 + 7.3i along a, −0.77 + 9.0i along b and 1.4 + 8.5i along c."]}, "run_times": {"this_property": ["r²SCAN single point with independent-particle optics (8 atoms, 480 k-points, 240-point k-mesh for the optics, 116 bands, k·p interpolation between the k-points): 1.7 min on 4 vCPUs (AMD EPYC)."]}}